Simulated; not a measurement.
{"formula": "CdSc2S4", "space_group": "Fd-3m", "property": "relaxed structure and ground state", "method": {"name": "LAK", "program": "VASP 6.6.1", "in_general": "The crystal is relaxed with density functional theory in VASP, a plane-wave PAW code, using LAK, a meta-GGA functional, with spin. DFT starts from a learned potential's guess (PET-MAD or PET-OMat) where that lies near the starting structure, and from the starting structure too where the guess goes far. A few collinear magnetic orders are tried wherever a moment survives, and the relaxation keeps the starting symmetry unless such an order lowers it. All this is at 0 K, for perfectly ordered crystals, without zero-point energy, spin–orbit coupling, a Hubbard U or long-range dispersion forces. VASP gives the energies, forces and stresses, and our own optimiser moves the atoms and the cell, with the stress corrected for the finite cutoff."}, "values": {"volume_Å3_per_atom": 22.97, "density_g_per_cm3": 3.41, "formation_energy_eV_per_atom": -1.848, "band_gap_eV": 1.7, "least_direct_gap_eV": 1.7, "magnetic_order": "none"}, "structure": {"origin_choice": 2, "cell": {"a": 10.875}, "sites": [["Cd", "8a", 0.125, 0.125, 0.125], ["Sc", "16d", 0.5, 0.5, 0.5], ["S", "32e", 0.2608, 0.2608, 0.2608]], "relaxed_in": "LAK", "starting_structure": "a calculated one from the Materials Project", "before_relaxation": {"space_group": "Fd-3m", "origin_choice": 2, "cell": {"a": 10.79}, "sites": [["Cd", "8a", 0.125, 0.125, 0.125], ["Sc", "16d", 0.5, 0.5, 0.5], ["S", "32e", 0.2603, 0.2603, 0.2603]]}}, "notes_on_the_results": {"notes": ["Relaxed CdSc₂S₄: space group Fd-3m, 14 atoms in the primitive cell, 22.97 Å³ per atom, 3.41 g/cm³", "Neighbours: Cd has 4 S at 2.56 Å [CdS₄ tetrahedron]. Sc has 6 S at 2.61 Å [ScS₆ octahedron, angles 85 to 95°]. S has 1 Cd at 2.56 Å and 3 Sc at 2.61 Å. The shortest Sc–Sc distance is 3.84 Å.", "Formation energy: −1.848 eV per atom, from hcp Cd (space group P6_3/mmc), hcp Sc (space group P6_3/mmc, ferromagnetic in LAK, unlike the real metal) and orthorhombic S₈ (space group Fddd).", "Magnetism: no moments survive from a start with parallel spins.", "Band gap (LAK): 1.70 eV, direct, at Γ."]}, "run_times": {"this_calculation": ["VASP, LAK single point, 2 runs (14 atoms): 2.9 min (16 k-points, spin-polarised, light settings) and 3.1 min (4×4×4 k-mesh) on 4 vCPUs (AMD EPYC).", "The learned potential PET-OMat, finite-difference Hessian to precondition DFT's relaxation (14 atoms): 13 s on 4 vCPUs (Intel Xeon).", "VASP, LAK relaxation (14 atoms, 16 k-points, 3 steps): 4.7 min on 4 vCPUs (AMD EPYC).", "VASP, LAK single point with band energies (14 atoms, 3×3×3 k-mesh, bands at 22 k-points): 8.8 min on 4 vCPUs (AMD EPYC).", "Together these used 79 vCPU-minutes."]}}